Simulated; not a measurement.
{"formula": "BaTe", "space_group": "P6_3/mmc", "property": "electric field gradients and quadrupole couplings", "method": {"name": "r²SCAN+rVV10", "program": "dft", "known_error": "In our tests on 74 crystals, 83 quadrupole couplings of various elements lay typically 10% from the measured ones, and within 25% four times in five, though small ones can be far off."}, "notes": ["The gradients are for atoms at rest. Vzz is the tensor's principal value of largest size. A coupling is the size of eQVzz/h, for the isotope's tabulated quadrupole moment Q (Stone, IAEA, INDC(NDS)-0833, 2021).", "Spin–orbit coupling is left out, which can move the gradients at and beside Te. In our tests it moved some heavy elements' by next to nothing, and Bi's in Bi₂Se₃ by over half.", "The remaining notes are on the crystal's structure and ground state.", "The gap in r²SCAN+rVV10 is typically 20 to 30% too narrow, by our tests."], "structure": {"cell": {"a": 4.803, "c": 8.586}, "sites": [["Ba", "2c", "1/3", "2/3", 0.25], ["Te", "2a", 0, 0, 0]], "relaxed_in": "r²SCAN+rVV10", "starting_structure": "a calculated one from the Alexandria database"}, "values": {"sites": {"Ba": {"Vzz_1e21_V_per_m2": -5.46, "asymmetry": 0.0, "Vzz_axis": "along c", "isotope": "137Ba", "quadrupole_coupling_size_MHz": 31.2, "highest_NQR_line_MHz": 15.6}, "Te": {"Vzz_1e21_V_per_m2": -2.1, "asymmetry": 0.0}}}, "ground_state": {"method": "r²SCAN+rVV10", "program": "dft", "energy_above_hull_meV_per_atom": 79, "magnetic_order": "none"}, "notes_on_the_results": {"notes": ["The remaining notes are on the crystal's structure and ground state.", "The crystal lies 79 meV per atom above another structure of this formula, a measured one (COD 9008602) in space group Fm-3m."]}, "run_times": {"this_property": ["r²SCAN+rVV10 single point with electric field gradients (4 atoms, 320 k-points): 9 s on 4 vCPUs (Intel Xeon)."]}}